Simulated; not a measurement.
{"formula": "KAs4O6(N3)", "space_group": "P6/mmm", "property": "orbital make-up of the electronic states", "method": {"name": "r²SCAN, with Löwdin's projections of the states", "program": "our DFT code", "known_error": "In our tests on 61 crystals, our DFT code and VASP agreed within 0.05 eV on a centre and 1 point on a share nine times in ten, but another choice of orbitals often changes a share by 10 to 60% of itself, and typically moves a centre by 0.1 eV, or by 0.3 for an early metal's d and 0.7 for a metal's p."}, "notes": ["Our DFT code projects the states on free atoms' orbitals, made orthogonal by Löwdin's method, and our own script averages over energy, so counts and shares are approximate.", "A shell's centre is the mean energy of the middle 80% of its filled states, over all its element's atoms, and its marks are the means around their 10% and 90% points. Its count includes its share of the bonds, so a formally empty shell has one too.", "What a shell has below the lowest energy that is counted, as in the 2s bands of N, O and F, is left out, so its count can be short.", "Energies are from the valence-band top, and states are counted down to −12 eV, or −17 for K 3p and As 4s. A shell may have gaps between its marks, so its centre is a mean and needn't be a level. Weight in a distant band can pull a mark far out, and the centre too.", "The shares of the highest filled and the lowest empty state are means over any states that are degenerate with them. Those within 0.3 eV can differ, since a flatter band nearby can outweigh that state.", "The rest of the states lies in shells that aren't named, such as most elements' outer s, or in no orbital, as between the atoms. Most metals' empty p shells aren't projected on, so their neighbours' counts and shares take in part of that weight.", "The remaining notes are on the crystal's structure and ground state.", "r²SCAN makes azides too stable beside N₂. So an azide can seem stable though the real one would release energy by giving off N₂.", "The gap in r²SCAN is typically 20 to 30% too narrow, by our tests."], "values": {"filled_shells": {"K 3p": {"electrons_per_atom": 6.0, "centre_eV": -12.24, "lower_mark_eV": -12.3, "upper_mark_eV": -12.2}, "As 4s": {"electrons_per_atom": 1.4, "centre_eV": -7.77, "lower_mark_eV": -11.8, "upper_mark_eV": -1.6}, "As 4p": {"electrons_per_atom": 1.7, "centre_eV": -4.66, "lower_mark_eV": -7.3, "upper_mark_eV": -1.6}, "O 2p": {"electrons_per_atom": 4.8, "centre_eV": -4.12, "lower_mark_eV": -8.0, "upper_mark_eV": -1.8}, "N 2p": {"electrons_per_atom": 3.2, "centre_eV": -4.24, "lower_mark_eV": -7.0, "upper_mark_eV": -0.3}}, "shares_within_0.3_eV_of_the_valence_band_top_percent": {"N 2p": 74, "O 2p": 11, "As 4s": 8, "As 4p": 5, "the rest": 2}, "shares_within_0.3_eV_of_the_conduction_band_bottom_percent": {"As 4p": 52, "As 4s": 16, "O 2p": 8, "N 2p": 1, "the rest": 24}, "shares_of_the_highest_filled_state_percent": {"N 2p": 71, "O 2p": 11, "As 4s": 10, "As 4p": 6, "the rest": 1}, "shares_of_the_lowest_empty_state_percent": {"As 4p": 54, "As 4s": 16, "O 2p": 4, "the rest": 25}}, "structure": {"cell": {"a": 5.237, "c": 9.551}, "sites": [["K", "1a", 0, 0, 0], ["As", "4h", "1/3", "2/3", 0.2714], ["O", "6i", 0.5, 0, 0.1698], ["N", "1b", 0, 0, 0.5], ["N", "2e", 0, 0, 0.3767]], "relaxed_in": "r²SCAN", "starting_structure": "a measured one from the Crystallography Open Database"}, "ground_state": {"method": "r²SCAN", "program": "our DFT code", "energy_above_hull_meV_per_atom": 99, "magnetic_order": "none"}, "notes_on_the_results": {"notes": ["The highest energy at which K 3p holds most of the states is −12.15 eV, with no empty range between that and the next filled states."]}, "run_times": {"this_property": ["Our DFT code, r²SCAN single point with density of states (14 atoms, 108 k-points, 864-point k-mesh for the density of states): 9 s on 16 vCPUs (AMD EPYC)."]}}